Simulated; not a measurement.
{"formula": "Sr2NpPuO6", "space_group": "P2_1/c", "property": "magnetic ground state among collinear orders", "method": {"name": "r²SCAN+U (U = 1 eV on Np and 1 eV on Pu)", "program": "dft", "known_error": "Our tests don't give its error for the magnetic order of a compound of Np or Pu, and it can choose the wrong order, or give one to a crystal that really has none."}, "notes": ["The moments are spins alone, and a site's is that within a sphere whose radius is about 0.4 of its atom's shortest bond.", "A label such as O1 counts that element's sites, in the structure's order.", "The values with spin–orbit coupling rest on a further run, with no atom moved and the spins started along c. All the others leave it out. A small change in an actinide's spin doesn't show that the coupling matters little.", "The moments on neptunium and plutonium are the spins alone, without the orbital moment, which opposes the spin and is usually as large or larger. The real moments on neptunium and plutonium, and their order, may be quite different, or they may vanish."], "caution": "Some of these results are doubtful; see the notes after them.", "values": {"magnetic_order": "ferromagnetic", "kind_of_order_is_decided_in_this_method": true, "net_moment_μB_per_formula_unit": 7.0, "magnetisation_T": 0.52, "site_moments_μB": {"Np": 2.61, "Pu": 3.59, "O1": -0.03, "O2": -0.03}, "with_spin_orbit": {"sizes_of_spin_moments_μB": {"Np": 2.47, "Pu": 3.42}, "net_spin_moment_μB_per_formula_unit": 6.72}, "without_it_on_the_same_k_points": {"sizes_of_spin_moments_μB": {"Np": 2.61, "Pu": 3.59}, "net_spin_moment_μB_per_formula_unit": 7.0}, "list_of_orders": [{"order": "parallel spins", "energy_meV_per_magnetic_atom": 0}, {"order": "spins opposed in 1/6 of the Np–Pu pairs at 4.29 Å and none of the Np–Np pairs at 5.99 Å", "energy_meV_per_magnetic_atom": 1.0}, {"order": "spins opposed in 1/3 of the Np–Pu pairs at 4.29 Å and none of the Np–Np pairs at 5.99 Å", "energy_meV_per_magnetic_atom": 1.6}, {"order": "Np opposed to Pu (spins opposed in all of the Np–Pu pairs at 4.29 Å and none of the Np–Np pairs at 5.99 Å)", "energy_meV_per_magnetic_atom": 12.0}]}, "structure": {"cell": {"a": 5.989, "b": 6.165, "c": 10.477, "beta": 125.06}, "sites": [["Sr", "4e", 0.2408, 0.0471, 0.753], ["Np", "2a", 0, 0, 0], ["Pu", "2d", 0.5, 0, 0.5], ["O", "4e", 0.1424, 0.2035, 0.4395], ["O", "4e", 0.2489, 0.7006, 0.447], ["O", "4e", 0.356, 0.0465, 0.2501]], "relaxed_in": "r²SCAN+U (U = 1 eV on Np and 1 eV on Pu)", "starting_structure": "a calculated one from the Alexandria database"}, "ground_state": {"method": "r²SCAN+U", "program": "dft", "energy_above_hull_meV_per_atom": 21}, "notes_on_the_results": {"notes": ["By their coarse meshes of k-points, the list's energies can be several meV off.", "The pairs that O bridges at over 140° are Np–O–Pu at 4.29 Å (144 to 147°).", "This is the lowest state found from 20 collinear starts. The list's distances and energies, per Np or Pu atom, are from rougher runs with fewer k-points, on the structure relaxed from parallel spins. With the full k-points, and relaxed only where that promised a gain, the best other state of short period (spins opposed in 1/3 of the Np–Pu pairs at 4.29 Å and none of Np–Np at 5.99 Å) lies 1.6 meV per Np or Pu atom higher. An order that turns over less often, as with two layers up and two down, or unevenly, as with one spin in four, lies closer to parallel spins, at +1.0 meV per Np or Pu atom with the full k-points, but isn't counted as the best other state. The list leaves out further states, from +2.8 up.", "The electrons with a U may settle in several states, and this is the lowest that a search found in this cell."]}}